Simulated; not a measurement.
{"formula": "MnNi2", "space_group": "Pnma", "property": "Bader charges", "method": {"name": "r²SCAN, with Bader's analysis of the density", "program": "our DFT code", "known_error": "In our tests on over 100 crystals, our DFT code's and VASP's mean charges of an element differed by 0.01 e in the median, and by about 0.3 e at most, in perchlorates, where our DFT code's match a calculation with all the electrons."}, "notes": ["Sites are numbered by element in the order of the structure's list, and are given only where an element's atoms differ by 0.05 e or more.", "A Bader charge is not an oxidation state: in a salt it's usually smaller, and in an alloy it also counts how the atoms share the space.", "Our own script averages the atoms' charges, and gives any maximum of the density on a bond between two like atoms of a non-metal or metalloid to those atoms.", "Electrons between the atoms, as in an electride, count as an atom's unless the density has a maximum there.", "The remaining notes are on the crystal's structure and ground state.", "r²SCAN can give a metal moments that are too large, or that the real one lacks, and can choose the wrong order.", "r²SCAN's large moments on Mn made several metals' volumes over 5% too large in our tests."], "caution": "The crystal's structure or ground state is in some doubt; see the notes after the results.", "structure": {"cell": {"a": 4.991, "b": 3.721, "c": 7.486}, "sites": [["Mn", "4c", 0.1464, 0.25, 0.0953], ["Ni", "4c", 0.0982, 0.25, 0.7527], ["Ni", "4c", 0.1388, 0.25, 0.4245]], "relaxed_in": "r²SCAN", "starting_structure": "a calculated one from the Alexandria database"}, "values": {"mean_charges_e": {"Mn": 0.62, "Ni": -0.31}, "charges_of_unlike_sites_e": {"Ni1": -0.28, "Ni2": -0.35}, "mean_basin_volumes_Å3": {"Mn": 10.6, "Ni": 12.1}}, "ground_state": {"method": "r²SCAN", "program": "our DFT code", "energy_above_hull_meV_per_atom": 56, "magnetic_order": "ferromagnetic", "kind_of_order_is_decided_in_this_method": false}, "notes_on_the_results": {"notes": ["The remaining notes are on the crystal's structure and ground state.", "The magnetic order is undecided, since the lowest states are too close to rank with confidence."]}, "run_times": {"this_property": ["Our DFT code, r²SCAN single point with Bader charges (12 atoms, 630 k-points, spin-polarised): 62 s on 16 vCPUs (AMD EPYC)."]}}